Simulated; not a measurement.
{"formula": "ZnInAlTe2Se2", "space_group": "P1", "property": "spin–orbit splittings at the band edges", "method": {"name": "r²SCAN with spin–orbit coupling", "program": "dft", "known_error": "In our tests on 11 semiconductors with no atom heavier than tellurium, r²SCAN's split-off energies were typically 5% under the measured ones (in Carrier and Wei, arXiv:cond-mat/0403409), while its gaps are usually too narrow, and its spin splittings have had only one test against measurement (Sakano et al., arXiv:1205.3005)."}, "notes": ["The bands, and so the gap, were made self-consistent with spin–orbit coupling, with no atom moved.", "Coordinates of k are in the reciprocal axes of the conventional cell.", "The remaining notes are on the crystal's structure and ground state.", "The gap in r²SCAN+rVV10 is typically 20 to 30% too narrow, by our tests.", "With spin–orbit coupling a gap in r²SCAN+rVV10 is usually too narrow, so it needn't be nearer the real one than the gap without."], "caution": "Some of these results are doubtful; see the notes after them.", "structure": {"cell": {"a": 5.735, "b": 5.843, "c": 7.154, "alpha": 112.98, "beta": 113.24, "gamma": 90.08}, "sites": [["Zn", "1a", 0, 0, 0], ["In", "1a", 0.2698, 0.7639, 0.4976], ["Al", "1a", 0.4985, 0.5338, 0.9952], ["Te", "1a", 0.0924, 0.167, 0.7368], ["Te", "1a", 0.8464, 0.37, 0.2586], ["Se", "1a", 0.3969, 0.8993, 0.2369], ["Se", "1a", 0.6493, 0.6235, 0.7569]], "relaxed_in": "r²SCAN+rVV10", "starting_structure": "a calculated one from the Open Quantum Materials Database"}, "values": {"r²SCAN_gap_without_the_coupling_eV": 1.75, "r²SCAN_gap_with_the_coupling_eV": 1.62, "valence_top_at": "near k = (0, 0.02, 0)", "conduction_bottom_at": "near k = (0, 0.01, −0.01)", "valence_spin_splitting_meV": 13, "valence_spin_splitting_coefficient_α_eV_Å": 0.33, "conduction_spin_splitting_meV": 10, "conduction_spin_splitting_coefficient_α_eV_Å": 0.45}, "ground_state": {"method": "r²SCAN+rVV10", "program": "dft", "energy_above_hull_meV_per_atom": 53, "magnetic_order": "none"}, "notes_on_the_results": {"notes": ["Without the coupling, the valence edge at Γ has three levels within 415 meV. With it, the second pair of levels there lies 255 meV lower than the first, and the third 787 meV lower. The closest fit to one threefold level has a split-off energy of 592 meV. That doesn't count as a value, since levels so far apart may be unrelated, and fit by chance.", "Without the coupling, the conduction edge isn't a threefold level that lies clear of the other bands, so it gets no split-off energy.", "Spins at the valence edge: the band's two branches lie 13 meV apart. The edge lies 0.025 Å⁻¹ from Γ, where time reversal makes them meet, and 2.9 meV higher than the band there. Near Γ they part by 2αk, with a linear coefficient α of 0.33 eV Å roughly along [1 −3 1], 0.07 roughly along [2 2 3], and next to nothing at right angles to both. The spins keep mostly to one axis, roughly along [1 3 2]. Their component along it makes up 98% of their squared length, with each direction of k weighted by its splitting squared. Rashba's pattern makes up 32% of the spins' squared length, with the same weights.", "Spins at the conduction edge: the band's two branches lie 10 meV apart. The edge lies 0.013 Å⁻¹ from Γ, where time reversal makes them meet, and 1.2 meV lower than the band there. Near Γ they part by 2αk, with a linear coefficient α of 0.45 eV Å along [2 −1 3], 0.23 roughly along [1 3 2], and 0.14 at right angles to both. The spins mix Rashba's pattern with Dresselhaus's. Their component along any one axis makes up at most 74% of their squared length, with each direction of k weighted by its splitting squared. Rashba's pattern makes up 79% of the spins' squared length, with the same weights."]}, "run_times": {"this_property": ["r²SCAN single point (7 atoms, 4×4×4 k-mesh): 20 s on 4 vCPUs (AMD EPYC).", "r²SCAN single point (7 atoms, 245 k-points): 11 s on 16 vCPUs (AMD EPYC).", "r²SCAN single point with band energies (7 atoms, 4×4×4 k-mesh, bands at 196 k-points): 16 s on 16 vCPUs (AMD EPYC).", "r²SCAN single point with band energies (7 atoms, 4×4×4 k-mesh, bands at 7 k-points): 18 s on 4 vCPUs (AMD EPYC).", "r²SCAN+SOC single point with band energies (7 atoms, 4×4×4 k-mesh, with a search for the band edges over many further k-points): 47 s on 16 vCPUs (AMD EPYC).", "Together these used 22 vCPU-minutes."]}}